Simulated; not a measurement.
{"property": "formation energy and charge levels of a defect in a 2D semiconductor or insulator", "host": "monolayer WS₂ (2H)", "formula": "WS2", "defect": "Ag on a site of W", "symbol": "Ag_W", "series": ["Atoms on a site of W, in monolayer WS₂, with what is put in changing", "Monolayers with Ag on the site of a cation, with the host changing"], "method": "Plane-wave PAW DFT in our DFT code, on a free-standing monolayer that repeats only in its plane, with no symmetry and no vibrations. r²SCAN+rVV10 made 80 rough relaxations in a cell of 48 sites at one k-point, from different sites, remade bonds, random moves and net spins, and from the lowest neutral shapes among 120 relaxations in the learned potential PET-MAD and in another. r²SCAN+rVV10 relaxed the lowest few at each charge in the main cell of 108 sites at Γ, and HSE06, which has no dispersion here, relaxed the lowest few of those, and each charge's shape at the next. r²SCAN+rVV10 also tried HSE06's lowest. rev-vdW-DF2 relaxed only r²SCAN+rVV10's lowest, or failing that HSE06's. Each of these three functionals has its own lattice, which is held. Forces were brought under 0.025 eV/Å. The charges from −2 to +2 were tried. The screened hybrid is a single point on HSE06's structure. It is r²SCAN with a share of exact exchange that follows the sheet's calculated screening, from 7% at short range to 100% at long range. Spin–orbit coupling is only in the values that name it, which are single points with any moment along the normal. Each listed charge's lowest state in the main cell was tested by our DFT code's search for lower electronic states. A charged cell is corrected to a lone defect by our own form of the dielectric-slab correction (after Komsa and others, Phys. Rev. X 4, 031044), with r²SCAN+rVV10's static polarisabilities and the far atoms' potentials.", "lab_check_and_known_error": "This kind missed its lab check for levels, sites and ionisation energies, and passed it for the type of doping. The levels were measured by tunnelling in Mo and W dichalcogenides on substrates, while these sheets are free, and are themselves uncertain by 0.1 to 0.35 eV. With spin–orbit shifts added, HSE06's one-electron levels missed 21 measured depths by 0.30 eV on average (14% of the gap, against a mark of 10%), mostly by being shallower, and ordered 87% of clearly different pairs rightly. Its charge transition levels missed 12 by 0.29 eV (15%), the screened hybrid's by 0.27 (14%), and both ordered only 55% rightly. HSE06 had the measured type of doping in 24 of 26 cases, and the site, shape or spin in 10 of 14, some of them measured on thicker crystals, and two hosts' ionisation energies missed by 3% on average. Before doubtful measurements were set aside those were 25 of 29, 10 of 15 and, for three hosts, 6%. No formation energy was checked against a measurement. In r²SCAN+rVV10, and mostly in Mo and W dichalcogenides, a cell about twice as large moved formation energies and levels by 0.02 eV on average (under 1% of the mean energy or gap), though a shallow carrier's can move by 0.2. In that functional VASP repeated 49 formation energies to 0.02 eV on average (0.7% of their mean size), and 99 levels to under 0.01 eV (0.3% of the gap). In 59 cases from across this kind, a search with three times the starts found an HSE06 state that was over 0.1 eV lower (4% of a typical gap) at 10 of 195 charges, by up to 0.85 eV, though at none in a Mo or W dichalcogenide.", "definitions": "A defect counts as named while its guests stay near their sites and no other atom leaves its own by most of a bond. Other defects of the same atoms, such as swaps, weren't searched in full. Charge transition levels are thermodynamic, between the lowest shapes and spins found at each charge, and include the weakly screened energy of charging a sheet in vacuum. Of the band gaps, only the screened hybrid's and G₀W₀'s have that energy too, so a level just beyond another method's edge (a negative depth) can be inside a free sheet's gap. The screened hybrid's depths can be a few tenths of an eV too large, as its gap is mostly wider than G₀W₀'s and lacks spin–orbit coupling. A substrate or a dielectric would narrow the gap, and make donors and acceptors shallower. A carrier spreads over the cell if its mean weight on the outer half of the atoms is over 60% of that on all. A charge that is only such a carrier isn't counted, and a method that doesn't hold a charge has no value for its levels. A defect that is positive at mid-gap acts as a donor, and one that is negative as an acceptor, while a neutral one may still be a deep trap. There two charges are given where a level lies within 0.1 eV, and a neutral defect's spread carrier counts as given up. The screening length is 2π times the in-plane polarisability. One-electron levels are Kohn–Sham eigenvalues above that method's valence band, aligned by the far atoms with no charge correction. They're among the ten bands on either side of the last filled one, less those that spread over the cell. Without spin or spin–orbit coupling each holds two electrons. HSE06's solid reservoirs have r²SCAN+rVV10's cells, which are scaled to its own minimum unless they hold layers, chains or molecules. In a limit that is rich in one of the host's elements, the monolayer sets the other's, and no further compound is considered. A method in which the monolayer is unstable against its elements has no such limits. Heights count from the bent sheet, and nearest atoms are in Å from the defect's middle, with z along the normal. Moments are Hirshfeld's. A small v is a vacancy.", "notes": ["Ag_W(-1) is counted, in r²SCAN+rVV10 and the runs that start from it, with a net spin of 0 μB.", "Ag_W(-1) has another spin within 0.05 eV in HSE06, so its spin is undecided.", "Ag_W(-2) has another spin within 0.05 eV in HSE06, so its spin is undecided.", "In r²SCAN+rVV10 the level to the charge +2 lies well inside the valence band, and isn't listed.", "In the screened hybrid the charge -2 is stable over less than 0.15 eV, which is within the method's error."], "host_values": {"lattice_constants_Å": {"HSE06": [3.159], "r²SCAN+rVV10": [3.17], "rev-vdW-DF2": [3.173]}, "bonds_in_HSE06_Å": {"W–S": [2.4]}, "band_gap_eV": {"HSE06": 2.36, "screened hybrid": 2.93, "r²SCAN+rVV10": 1.97, "rev-vdW-DF2": 1.86, "r²SCAN+rVV10 with spin–orbit coupling": 1.71, "G₀W₀ from r²SCAN, on HSE06's structure": 2.7}, "valence_band_from_the_vacuum_eV": {"HSE06": -6.11, "screened hybrid": -6.43, "r²SCAN+rVV10": -5.95, "rev-vdW-DF2": -5.93, "r²SCAN+rVV10 with spin–orbit coupling": -5.72}, "static_screening_length_in_r²SCAN+rVV10_Å": 37.7, "formation_energy_eV_per_formula_unit": {"HSE06": -2.74, "r²SCAN+rVV10": -2.55, "rev-vdW-DF2": -2.49}}, "formation_energy_when_neutral_eV": {"from fcc Ag and bcc W": {"HSE06": 7.11, "r²SCAN+rVV10": 6.57, "rev-vdW-DF2": 6.39}, "on the two limits": "They are lower bounds, since a guest's own compounds with the host's elements may form first, which can raise them by several eV.", "W-rich, with Ag from fcc Ag": {"HSE06": 7.11, "r²SCAN+rVV10": 6.57, "rev-vdW-DF2": 6.39}, "S-rich, with Ag from fcc Ag": {"HSE06": 4.36, "r²SCAN+rVV10": 4.02, "rev-vdW-DF2": 3.9}}, "charge_with_the_Fermi_level_at_mid_gap": {"HSE06": "0", "screened hybrid": "0", "r²SCAN+rVV10": "0", "rev-vdW-DF2": "0"}, "charges_stable_within_the_gap": {"HSE06": [1, 0, -1], "screened hybrid": [1, 0, -1, -2]}, "charge_transition_levels": [{"transition": "(+1/0)", "from_the_vacuum_eV": {"HSE06": -5.65, "screened hybrid": -5.67, "r²SCAN+rVV10": -5.65, "rev-vdW-DF2": -5.68, "r²SCAN+rVV10 with spin–orbit coupling": -5.65}, "above_the_valence_band_eV": {"HSE06": 0.46, "screened hybrid": 0.76, "r²SCAN+rVV10": 0.3, "rev-vdW-DF2": 0.25, "r²SCAN+rVV10 with spin–orbit coupling": 0.08}, "below_the_conduction_band_eV": {"HSE06": 1.9, "screened hybrid": 2.16, "r²SCAN+rVV10": 1.67, "rev-vdW-DF2": 1.62, "r²SCAN+rVV10 with spin–orbit coupling": 1.63}}, {"transition": "(0/-1)", "caution": "Some of these results are doubtful; see the notes after them.", "from_the_vacuum_eV": {"HSE06": -4.59, "screened hybrid": -4.6, "r²SCAN+rVV10": -4.63, "rev-vdW-DF2": -4.74, "r²SCAN+rVV10 with spin–orbit coupling": -4.63}, "above_the_valence_band_eV": {"HSE06": 1.53, "screened hybrid": 1.83, "r²SCAN+rVV10": 1.32, "rev-vdW-DF2": 1.19, "r²SCAN+rVV10 with spin–orbit coupling": 1.09}, "below_the_conduction_band_eV": {"HSE06": 0.83, "screened hybrid": 1.1, "r²SCAN+rVV10": 0.65, "rev-vdW-DF2": 0.68, "r²SCAN+rVV10 with spin–orbit coupling": 0.62}, "notes_on_the_results": {"caution": ["At the charge -1, r²SCAN+rVV10 has another shape or spin than HSE06, and rev-vdW-DF2 starts from that."]}}, {"transition": "(-1/-2)", "caution": "Some of these results are doubtful; see the notes after them.", "from_the_vacuum_eV": {"HSE06": -3.52, "screened hybrid": -3.54, "r²SCAN+rVV10": -3.55, "rev-vdW-DF2": -3.57, "r²SCAN+rVV10 with spin–orbit coupling": -3.53}, "above_the_valence_band_eV": {"HSE06": 2.59, "screened hybrid": 2.89, "r²SCAN+rVV10": 2.41, "rev-vdW-DF2": 2.36, "r²SCAN+rVV10 with spin–orbit coupling": 2.19}, "below_the_conduction_band_eV": {"HSE06": -0.23, "screened hybrid": 0.04, "r²SCAN+rVV10": -0.43, "rev-vdW-DF2": -0.49, "r²SCAN+rVV10 with spin–orbit coupling": -0.48}, "notes_on_the_results": {"caution": ["At the charge -1, r²SCAN+rVV10 has another shape or spin than HSE06, and rev-vdW-DF2 starts from that."]}}], "agreement_of_the_methods": "HSE06, r²SCAN+rVV10 and rev-vdW-DF2 agree on the sign of the formation energy from the elements, and span 0.72 eV, or 10% of the largest. HSE06, screened hybrid, r²SCAN+rVV10 and rev-vdW-DF2 agree on its charge at mid-gap. From the vacuum, the 4 functionals' (+1/0) levels span 0.03 eV, or 1% of HSE06's gap. From the vacuum, the 4 functionals' (0/-1) levels span 0.15 eV, or 6% of HSE06's gap. From the vacuum, the 4 functionals' (-1/-2) levels span 0.05 eV, or 2% of HSE06's gap.", "states": [{"charge": 1, "method": "HSE06", "net_spin_μB": 0, "structure": "One Ag lies 0.35 Å along the normal from a site of W, with 6 S at 2.47 (×3) and 2.79 (×3) Å and 6 W at 3.25 Å.", "Bader_charges_e": ["Ag +0.40"], "one_electron_levels_in_the_gap_eV": {"HSE06": ["1.08 (×2): empty, 54% on W, 39% on S, 7% on Ag", "1.51: empty, 57% on W, 39% on S"], "r²SCAN+rVV10 with spin–orbit coupling": ["0.45 (×2): empty", "0.61 (×2): empty", "0.84 (×2): empty"]}, "charge_correction_eV": 0.74, "nearest_atoms": ["Ag 0.00 0.00 0.39", "S 1.82 -1.05 1.68", "S -1.82 -1.05 1.68", "S 0.00 2.10 1.68", "S 0.00 2.01 -1.55", "S -1.74 -1.01 -1.56", "S 1.74 -1.01 -1.56", "W 1.67 -2.76 0.03", "W 3.23 -0.07 0.03", "W 1.55 2.83 0.03", "W -3.23 -0.07 0.03", "W -1.67 -2.76 0.03", "W -1.55 2.83 0.03"], "next_states_found": [{"higher_by_eV": {"HSE06": 0.25}, "net_spin_μB": 2, "structure": "One Ag lies 0.27 Å sideways from a site of W, with 6 S at 2.49 (×4) and 2.74 (×2) Å and 6 W at 3.00, 3.04, 3.19, 3.32, 3.40 and 3.49 Å."}]}, {"charge": 0, "method": "HSE06", "net_spin_μB": 1, "structure": "One Ag lies 0.28 Å along the normal and 0.18 Å sideways from a site of W, with 6 S at 2.48, 2.50 (×2), 2.65 and 2.80 (×2) Å and 6 W at 3.09 (×2), 3.22 (×2) and 3.41 (×2) Å.", "largest_moments_μB": ["W 0.29", "W 0.29", "S 0.06", "Ag 0.06", "W 0.06", "W 0.06"], "Bader_charges_e": ["Ag +0.41"], "one_electron_levels_in_the_gap_eV": {"HSE06": ["0.18 (×2): up, filled, 80% on S, 13% on Ag, 8% on W", "0.57: up, filled, 56% on W, 39% on S, 5% on Ag", "1.36: up, empty, 50% on W, 41% on S, 8% on Ag", "1.57: up, empty, 56% on W, 39% on S, 5% on Ag", "0.20: down, filled, 81% on S, 11% on Ag, 8% on W", "0.28: down, filled, 78% on S, 15% on Ag, 7% on W", "1.36: down, empty, 56% on W, 38% on S, 6% on Ag", "1.41: down, empty, 50% on W, 42% on S, 9% on Ag", "1.81: down, empty, 60% on W, 36% on S"], "r²SCAN+rVV10 with spin–orbit coupling": ["0.06: filled", "0.09: filled", "0.13: filled", "0.20: filled", "0.38: filled", "0.72: empty", "0.79: empty", "0.88: empty", "0.95: empty", "1.12: empty"]}, "nearest_atoms": ["Ag 0.00 0.00 -0.31", "S -1.75 -1.01 -1.75", "S 0.18 2.12 -1.62", "S 1.92 -0.90 -1.63", "S 0.17 2.07 1.57", "S 1.88 -0.89 1.57", "S -1.63 -0.94 1.55", "W -1.54 -2.67 -0.05", "W -3.08 0.01 -0.05", "W 1.83 -2.63 -0.02", "W -1.37 2.90 -0.01", "W 1.76 2.90 0.01", "W 3.39 0.08 0.01"], "next_states_found": [{"higher_by_eV": {"HSE06": 0.24}, "net_spin_μB": 3, "structure": "One Ag lies 0.22 Å sideways from a site of W, with 6 S at 2.50 (×4) and 2.74 (×2) Å and 6 W at 3.06, 3.08, 3.16, 3.29, 3.37 and 3.47 Å."}]}, {"charge": -1, "method": "HSE06", "net_spin_μB": 2, "structure": "One Ag lies 0.16 Å along the normal and 0.13 Å sideways from a site of W, with 6 S at 2.53 (×2), 2.59, 2.65 (×2) and 2.75 Å and 6 W at 3.10 (×2), 3.27 (×2) and 3.32 (×2) Å.", "largest_moments_μB": ["W 0.33", "W 0.33", "W 0.24", "W 0.24", "Ag 0.14", "S 0.12", "S 0.07"], "Bader_charges_e": ["Ag +0.42"], "one_electron_levels_in_the_gap_eV": {"HSE06": ["0.35: up, filled, 81% on S, 13% on Ag, 6% on W", "0.47: up, filled, 77% on S, 17% on Ag, 6% on W", "0.82: up, filled, 52% on W, 41% on S, 7% on Ag", "0.94: up, filled, 53% on W, 41% on S, 7% on Ag", "1.68: up, empty, 55% on W, 39% on S, 7% on Ag", "0.56: down, filled, 80% on S, 13% on Ag, 7% on W", "0.59: down, filled, 77% on S, 17% on Ag, 7% on W", "1.68 (×2): down, empty, 52% on W, 40% on S, 8% on Ag", "2.09: down, empty, 63% on W, 34% on S"], "r²SCAN+rVV10 with spin–orbit coupling": ["0.27 (×2): filled", "0.40 (×2): filled", "0.66 (×2): filled", "1.08 (×2): empty", "1.19 (×2): empty"]}, "charge_correction_eV": 0.82, "nearest_atoms": ["Ag 0.00 0.00 -0.17", "S 0.14 2.04 -1.66", "S -1.70 -1.14 -1.66", "S 1.83 -1.06 1.60", "S 1.85 -1.07 -1.62", "S -1.65 -1.11 1.59", "S 0.13 1.98 1.59", "W -1.41 2.76 -0.02", "W -3.09 -0.16 -0.02", "W 1.75 -2.82 0.00", "W 3.32 -0.10 0.00", "W 1.70 2.79 -0.01", "W -1.56 -2.87 -0.01"], "next_states_found": [{"higher_by_eV": {"HSE06": 0.0}, "net_spin_μB": 0, "structure": "One Ag lies 0.20 Å along the normal and 0.17 Å sideways from a site of W, with 6 S at 2.52 (×2), 2.54, 2.66 (×2) and 2.79 Å and 6 W at 3.07 (×2), 3.27 (×2) and 3.37 (×2) Å. Its moments are opposed (a broken-symmetry state), so this isn't a true gap between multiplets."}, {"higher_by_eV": {"HSE06": 0.01}, "net_spin_μB": 0, "structure": "One Ag lies 0.25 Å along the normal and 0.29 Å sideways from a site of W, with 6 S at 2.49, 2.51 (×2), 2.60 and 2.79 (×2) Å and 6 W at 3.00 (×2), 3.22 (×2) and 3.50 (×2) Å."}]}, {"charge": -2, "method": "HSE06", "net_spin_μB": 1, "structure": "One Ag lies 0.07 Å sideways from a site of W, with 6 S at 2.60 (×4) and 2.64 (×2) Å and 6 W at 3.17 (×2), 3.24 (×2) and 3.29 (×2) Å.", "largest_moments_μB": ["W 0.26", "W 0.26", "W 0.25", "W 0.25", "W -0.22", "W -0.22", "Ag 0.09"], "Bader_charges_e": ["Ag +0.43"], "one_electron_levels_in_the_gap_eV": {"HSE06": ["0.74 (×2): up, filled, 77% on S, 17% on Ag, 6% on W", "1.18: up, filled, 48% on W, 43% on S, 8% on Ag", "1.22: up, filled, 53% on W, 40% on S, 7% on Ag", "1.99: up, empty, 59% on W, 36% on S, 5% on Ag", "0.79: down, filled, 78% on S, 16% on Ag, 6% on W", "0.86: down, filled, 76% on S, 17% on Ag, 6% on W", "1.16: down, filled, 51% on W, 42% on S, 7% on Ag", "1.94: down, empty, 53% on W, 40% on S, 8% on Ag", "2.18: down, empty, 62% on W, 33% on S"], "r²SCAN+rVV10 with spin–orbit coupling": ["0.50: filled", "0.61: filled", "0.73: filled", "0.77: filled", "0.86: filled", "0.94: filled", "1.03: filled", "1.32 (×2): empty", "1.46: empty"]}, "charge_correction_eV": 3.23, "nearest_atoms": ["Ag 0.00 0.00 0.04", "S 0.06 2.07 -1.61", "S 1.82 -0.98 -1.61", "S 0.06 2.07 1.61", "S 1.82 -0.98 1.61", "S -1.76 -1.01 1.67", "S -1.73 -1.00 -1.63", "W -1.61 -2.73 0.01", "W -3.17 -0.02 0.01", "W 1.64 2.86 0.00", "W 3.29 0.00 0.00", "W 1.74 -2.73 0.00", "W -1.50 2.87 0.00"], "next_states_found": [{"higher_by_eV": {"HSE06": 0.03}, "net_spin_μB": 3, "structure": "One Ag lies 0.32 Å along the normal from a site of W, with 6 S at 2.48 (×3) and 2.75 (×3) Å and 6 W at 3.25 Å."}, {"higher_by_eV": {"HSE06": 0.23}, "net_spin_μB": 1, "structure": "One Ag lies 0.38 Å sideways from a site of W, with 6 S at 2.46 (×4) and 2.81 (×2) Å and 6 W at 2.94 (×2), 3.27, 3.31, 3.54 and 3.56 Å. Its moments are opposed (a broken-symmetry state), so this isn't a true gap between multiplets."}]}], "lowest_neutral_shapes_of_the_search": [{"method": "r²SCAN+rVV10, roughly, in the small cell", "above_the_lowest_eV": 0.0, "net_spin_μB": 1, "structure": "One Ag lies 0.29 Å along the normal and 0.17 Å sideways from a site of W, with 6 S at 2.45, 2.47 (×2), 2.65 and 2.80 (×2) Å and 6 W at 3.09 (×2), 3.22 (×2) and 3.38 (×2) Å."}, {"method": "r²SCAN+rVV10, roughly, in the small cell", "above_the_lowest_eV": 0.45, "net_spin_μB": 5, "structure": "One Ag lies on a site of W, with 6 S at 2.52 Å and 6 W at 3.24 Å."}], "run_times": ["r²SCAN+rVV10 single point in our DFT code (48 atoms): 13 s on 4 vCPUs (AMD EPYC).", "r²SCAN+rVV10 rough relaxations of the search, up to eight in turn, in our DFT code, 23 runs (48 atoms): 44 to 940 s each on 4 vCPUs (AMD EPYC, Intel Xeon).", "relaxations with a learned potential, and not DFT (48 atoms): 10 s on one shared H100.", "relaxations with the learned potential PET-MAD, and not DFT (48 atoms): 131 s on 16 vCPUs (AMD EPYC).", "r²SCAN+rVV10 single point in our DFT code, 6 runs (108 atoms): 21 to 99 s each on 16 vCPUs (AMD EPYC, Intel Xeon).", "r²SCAN+rVV10 relaxation in our DFT code, 15 runs (108 atoms): 57 to 303 s each on 16 vCPUs (AMD EPYC, Intel Xeon).", "HSE06 single point in our DFT code (108 atoms): 15 s on one H200.", "HSE06 relaxation in our DFT code, 19 runs (108 atoms): 11 to 31 s each on one H200.", "HSE06 search for a lower electronic state in our DFT code, 4 runs (108 atoms): 27 to 34 s each on one H200.", "r²SCAN+rVV10 search for a lower electronic state in our DFT code, 6 runs (108 atoms): 145 to 377 s each on 16 vCPUs (AMD EPYC, Intel Xeon).", "screened hybrid single point in our DFT code (108 atoms): 20 s on one H200.", "screened hybrid single point with a search for a lower electronic state in our DFT code, 4 runs (108 atoms): 1,030 to 9,298 s each on 16 vCPUs (AMD EPYC, Intel Xeon).", "rev-vdW-DF2 single point in our DFT code (108 atoms): 19 s on 16 vCPUs (AMD EPYC).", "rev-vdW-DF2 relaxation with a search for a lower electronic state in our DFT code, 4 runs (108 atoms): 90 to 225 s each on 16 vCPUs (Intel Xeon).", "r²SCAN+rVV10 spin–orbit single point in our DFT code (108 atoms): 9 s on one H200.", "r²SCAN+rVV10 spin–orbit single point with a search for a lower electronic state in our DFT code, 4 runs (108 atoms): 123 to 1,406 s each on 32 vCPUs (AMD EPYC, Intel Xeon).", "HSE06 search for a lower electronic state in our DFT code (108 atoms): 1,031 s on 32 vCPUs (AMD EPYC)."]}